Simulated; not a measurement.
{"formula": "Pb2(BO3)Br", "space_group": "P321", "property": "second-order optical susceptibility", "method": {"name": "r²SCAN perturbation theory to third order, for the electrons at low frequency with the ions held", "program": "The DFT code, with our own scripts for the figures over directions", "known_error": "In our tests on 17 crystals with gaps over 1.5 eV in r²SCAN, a main entry was typically 15% from the one measured with infrared light and at worst 3 times it, in NaNO₂, and small entries were far rougher."}, "notes": ["The response has local fields but no excitons, and keeps r²SCAN's own gap, which is about 3.8 eV on its k-mesh, though a mesh can miss the band edges.", "d is half of χ⁽²⁾, in Voigt's notation with x along a and z along c. Symmetry, and Kleinman's at low frequency, gives the entries that aren't listed, and all change sign in the inverted crystal.", "A powder's d is Kurtz and Perry's root mean square over orientations, which ignores phase matching. The largest d is a size, without its sign.", "The tests that give the known error had no compound of Pb.", "The values leave out spin–orbit coupling.", "The remaining notes are on the crystal's structure and ground state.", "The gap in r²SCAN is typically 20 to 30% too narrow, by our tests.", "With spin–orbit coupling a gap in r²SCAN is usually too narrow, so it needn't be nearer the real one than the gap without."], "structure": {"cell": {"a": 4.99, "c": 6.79}, "sites": [["Pb", "2d", "1/3", "2/3", 0.21], ["B", "1a", 0, 0, 0], ["O", "3e", 0.7238, 0, 0], ["Br", "1b", 0, 0, 0.5]], "relaxed_in": "r²SCAN", "starting_structure": "a calculated one from the Open Quantum Materials Database"}, "values": {"powder_d_pm_per_V": 3.2, "largest_d_with_pump_and_harmonic_polarised_alike_pm_per_V": 4.64, "light_polarised_for_that_d": "along a", "d_pm_per_V": {"d11": -4.64}, "refractive_indices_for_light_polarised": {"across c": 2.001, "along c": 1.995}, "miller_ratio_pm_per_V": 0.119}, "ground_state": {"method": "r²SCAN", "program": "dft", "energy_above_hull_meV_per_atom": 0, "magnetic_order": "none"}, "notes_on_the_results": {"notes": ["Miller's ratio is the powder's d over the cube of the mean linear susceptibility. The run bounds its own numerical error at 0.08 pm/V in an entry of d."]}, "run_times": {"this_property": ["r²SCAN DFPT Raman tensors and χ⁽²⁾ with their ground state (7 atoms, 48 k-points, 144-point k-mesh for the field's response in a reduced basis): 5.8 min on 16 vCPUs (Intel Xeon)."]}}